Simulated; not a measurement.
{"formula": "Na4NiTeO6", "space_group": "P-1", "property": "phonon spectrum", "method": {"name": "harmonic phonons by finite displacements in r²SCAN+U", "program": "The DFT code for the forces and phonopy 4.13 for the interpolation, with our own scripts for the force constants and sums", "known_error": "In our tests of r²SCAN on magnetic insulators, mostly with a U, the highest optical frequency at Γ, without any longitudinal shift, was typically 1% from the measured one and at worst 35% (17 crystals), and the entropy, which lacks the spins' part, up to 22% too low (4)."}, "notes": ["The force constants are from frozen waves at 8 distinct wavevectors, on a superlattice that is at least 10 Å across.", "The LO–TO splitting is from Born charges and ε∞ found by perturbation theory with PBEsol+U, on the crystal as relaxed in PBEsol+U, with a U of 6.2 eV on Ni, so the longitudinal modes and the highest frequency are less sure than the rest.", "The optical frequencies at Γ are without the shift of the longitudinal modes.", "The sums over the modes are given whether or not the crystal survives to each temperature, and leave out anharmonicity, thermal expansion and the spins' part.", "An instability between the calculated wavevectors could be missed, as could a weak one to a uniform strain.", "The Debye temperature is that of a Debye spectrum with the same mean frequency, and can lie far from the usual one, which rests on the sound waves.", "The dispersion's lines are in the reciprocal axes of the conventional cell, and run from Γ up to the wave that doubles the primitive cell. A point with * is interpolated, which is least sure for the lowest branches, and can make a real mode imaginary. At ζ = 0 the longitudinal modes have their shift for that direction.", "Wavevectors q are in the reciprocal axes of the conventional cell.", "The values leave out spin–orbit coupling.", "The remaining notes are on the crystal's structure and ground state.", "In our tests on oxides of divalent Mn or Ni, the gap in r²SCAN with a U was mostly too narrow, by up to 1.8 eV.", "r²SCAN+U can choose the wrong magnetic order, or give one to a crystal that really has none."], "caution": "The crystal's structure or ground state is in some doubt; see the notes after the results.", "values": {"has_imaginary_modes": false, "highest_frequency_cm-1": 693, "optical_frequencies_at_gamma_cm-1": [52, 104, 119, 120, 147, 158, 160, 164, 174, 175, 182, 190, 196, 198, 208, 209, 216, 219, 225, 228, 230, 240, 250, 254, 258, 260, 260, 270, 278, 279, 288, 292, 293, 306, 312, 314, 317, 326, 337, 365, 368, 376, 382, 386, 401, 411, 420, 422, 447, 449, 460, 462, 467, 468, 477, 495, 509, 517, 525, 538, 558, 576, 578, 590, 615, 618, 627, 659, 678], "highest_longitudinal_frequency_at_gamma_cm-1": 693, "frequencies_at_zone_boundary_cm-1": {"q = (1/2, 0, 0)": [48, 98, 101, 110, 115, 128, 142, 142, 153, 155, 164, 165, 174, 176, 179, 186, 198, 199, 202, 203, 212, 220, 231, 231, 237, 239, 246, 246, 258, 261, 266, 275, 277, 285, 296, 299, 308, 312, 313, 316, 333, 334, 372, 374, 378, 384, 393, 394, 414, 423, 438, 443, 447, 454, 467, 471, 486, 490, 506, 515, 527, 531, 541, 557, 592, 603, 608, 610, 637, 645, 662, 663], "q = (0, 0, 1/2)": [49, 54, 63, 76, 83, 88, 132, 134, 159, 165, 170, 176, 182, 185, 187, 194, 197, 200, 200, 215, 227, 228, 229, 234, 239, 243, 246, 250, 258, 269, 274, 275, 285, 289, 296, 299, 309, 309, 313, 321, 334, 344, 366, 372, 372, 378, 391, 400, 408, 421, 442, 445, 462, 463, 468, 470, 478, 492, 501, 511, 518, 529, 540, 561, 576, 580, 614, 617, 622, 634, 680, 690], "q = (1/2, 0, 1/2)": [49, 98, 106, 110, 115, 128, 135, 140, 152, 158, 164, 171, 176, 180, 180, 193, 194, 200, 202, 204, 212, 220, 221, 233, 233, 239, 249, 253, 257, 258, 260, 269, 283, 291, 291, 299, 304, 312, 313, 314, 319, 348, 369, 374, 378, 386, 388, 395, 415, 425, 439, 445, 451, 454, 468, 469, 488, 488, 509, 514, 525, 531, 540, 561, 588, 597, 609, 610, 632, 646, 666, 668], "q = (1/2, 1/2, 0)": [54, 117, 126, 128, 130, 131, 146, 147, 151, 151, 159, 163, 165, 175, 178, 180, 191, 194, 195, 201, 206, 214, 216, 232, 237, 241, 244, 246, 255, 260, 270, 276, 278, 281, 294, 296, 307, 309, 315, 316, 329, 342, 372, 378, 381, 382, 395, 396, 415, 418, 439, 442, 445, 458, 472, 475, 484, 486, 511, 513, 525, 529, 563, 566, 579, 590, 593, 610, 634, 652, 663, 667], "q = (0, 1/2, 1/2)": [56, 90, 105, 108, 118, 121, 128, 145, 147, 148, 158, 168, 171, 179, 180, 185, 195, 204, 212, 217, 220, 220, 232, 233, 235, 239, 243, 249, 252, 259, 272, 276, 280, 283, 298, 299, 303, 313, 315, 318, 333, 335, 366, 376, 381, 383, 392, 401, 407, 419, 433, 442, 450, 466, 468, 476, 476, 486, 503, 509, 519, 528, 537, 565, 588, 592, 593, 602, 628, 662, 664, 687], "q = (1/2, 1/2, 1/2)": [56, 119, 122, 123, 133, 134, 141, 144, 146, 148, 162, 164, 174, 177, 186, 188, 192, 198, 199, 200, 203, 212, 213, 228, 230, 243, 243, 245, 252, 261, 265, 276, 280, 283, 293, 302, 304, 306, 314, 319, 321, 344, 373, 377, 379, 382, 383, 405, 416, 419, 440, 449, 454, 458, 471, 479, 480, 483, 507, 511, 524, 529, 565, 568, 581, 586, 597, 608, 633, 650, 665, 666], "q = (0, 1/2, 0)": [58, 71, 77, 115, 124, 124, 126, 137, 146, 162, 166, 170, 171, 176, 183, 190, 194, 195, 211, 216, 219, 223, 230, 232, 236, 241, 245, 251, 263, 271, 271, 273, 280, 280, 294, 302, 302, 306, 313, 319, 321, 353, 361, 363, 377, 384, 395, 402, 408, 419, 426, 438, 453, 461, 465, 470, 490, 490, 499, 507, 519, 527, 536, 568, 586, 587, 593, 604, 622, 658, 673, 685]}, "dispersion_cm-1": {"(ζ, 0, 0)": {"ζ = 0": [0, 0, 0, 55, 104, 119, 120, 148, 159, 162, 164, 174, 176, 182, 190, 196, 198, 209, 209, 216, 219, 225, 229, 231, 240, 250, 255, 258, 260, 260, 270, 278, 285, 290, 292, 296, 306, 312, 314, 318, 326, 338, 367, 368, 376, 384, 386, 411, 419, 422, 445, 449, 455, 462, 467, 467, 477, 494, 505, 509, 517, 525, 539, 558, 578, 590, 615, 618, 618, 653, 662, 678], "ζ = 1/4*": [46, 55, 61, 99, 113, 121, 130, 142, 152, 160, 161, 169, 177, 181, 183, 186, 197, 201, 205, 214, 221, 228, 230, 233, 238, 241, 245, 256, 259, 263, 268, 271, 278, 288, 294, 300, 306, 311, 316, 318, 324, 340, 368, 373, 380, 385, 391, 401, 412, 430, 435, 439, 451, 460, 469, 473, 476, 497, 503, 513, 521, 531, 540, 555, 587, 594, 613, 615, 625, 650, 662, 672], "ζ = 1/2": [48, 98, 101, 110, 115, 128, 142, 142, 153, 155, 164, 165, 174, 176, 179, 186, 198, 199, 202, 203, 212, 220, 231, 231, 237, 239, 246, 246, 258, 261, 266, 275, 277, 285, 296, 299, 308, 312, 313, 316, 333, 334, 372, 374, 378, 384, 393, 394, 414, 423, 438, 443, 447, 454, 467, 471, 486, 490, 506, 515, 527, 531, 541, 557, 592, 603, 608, 610, 637, 645, 662, 663]}, "(0, ζ, 0)": {"ζ = 0": [0, 0, 0, 62, 104, 119, 120, 147, 159, 160, 164, 174, 181, 182, 190, 198, 200, 209, 209, 216, 219, 225, 228, 231, 241, 250, 255, 258, 260, 260, 270, 278, 279, 288, 292, 301, 311, 312, 314, 326, 326, 345, 365, 368, 376, 383, 386, 401, 411, 420, 422, 449, 452, 462, 465, 467, 477, 491, 496, 509, 517, 525, 548, 561, 578, 588, 590, 615, 618, 657, 678, 678], "ζ = 1/4*": [39, 47, 65, 88, 115, 121, 124, 142, 149, 163, 165, 170, 174, 184, 187, 188, 196, 201, 208, 215, 220, 227, 228, 236, 237, 242, 247, 256, 262, 268, 271, 275, 279, 282, 295, 303, 308, 313, 314, 321, 335, 338, 363, 366, 375, 384, 392, 398, 411, 421, 424, 442, 453, 463, 465, 467, 483, 492, 497, 510, 518, 525, 546, 556, 582, 588, 595, 612, 619, 658, 674, 683], "ζ = 1/2": [58, 71, 77, 115, 124, 124, 126, 137, 146, 162, 166, 170, 171, 176, 183, 190, 194, 195, 211, 216, 219, 223, 230, 232, 236, 241, 245, 251, 263, 271, 271, 273, 280, 280, 294, 302, 302, 306, 313, 319, 321, 353, 361, 363, 377, 384, 395, 402, 408, 419, 426, 438, 453, 461, 465, 470, 490, 490, 499, 507, 519, 527, 536, 568, 586, 587, 593, 604, 622, 658, 673, 685]}, "(0, 0, ζ)": {"ζ = 0": [0, 0, 0, 58, 104, 119, 128, 147, 159, 163, 164, 174, 176, 182, 190, 196, 198, 209, 209, 216, 219, 225, 228, 231, 240, 250, 255, 258, 260, 260, 270, 278, 284, 292, 292, 298, 306, 312, 314, 318, 326, 340, 365, 368, 376, 383, 386, 402, 413, 422, 442, 449, 460, 462, 466, 467, 477, 495, 499, 509, 517, 525, 540, 567, 577, 578, 615, 618, 618, 633, 678, 687], "ζ = 1/4*": [29, 35, 54, 58, 94, 102, 130, 154, 157, 164, 168, 171, 176, 182, 189, 195, 198, 204, 209, 214, 219, 226, 230, 233, 240, 246, 250, 254, 259, 267, 271, 277, 285, 289, 296, 298, 307, 312, 313, 321, 328, 343, 365, 370, 373, 381, 388, 402, 410, 422, 442, 447, 461, 463, 466, 469, 477, 494, 500, 510, 518, 527, 540, 564, 576, 579, 614, 617, 621, 634, 679, 689], "ζ = 1/2": [49, 54, 63, 76, 83, 88, 132, 134, 159, 165, 170, 176, 182, 185, 187, 194, 197, 200, 200, 215, 227, 228, 229, 234, 239, 243, 246, 250, 258, 269, 274, 275, 285, 289, 296, 299, 309, 309, 313, 321, 334, 344, 366, 372, 372, 378, 391, 400, 408, 421, 442, 445, 462, 463, 468, 470, 478, 492, 501, 511, 518, 529, 540, 561, 576, 580, 614, 617, 622, 634, 680, 690]}}, "density_of_states": {"bin_width_cm-1": 40, "percent_of_modes": [0, 2, 4, 7, 11, 10, 10, 10, 3, 8, 5, 7, 6, 4, 4, 4, 4, 0]}, "mean_frequency_cm-1": 334, "mean_frequency_by_element_cm-1": {"Na": 222, "Ni": 219, "Te": 254, "O": 441}, "debye_temperature_of_the_mean_frequency_K": 640, "widest_gap_cm-1": 8, "branch_groups": [{"branches": 42, "range_cm-1": [0, 353], "kinetic_energy_percent": {"Na": 55, "O": 21, "Ni": 14, "Te": 11}}, {"branches": 30, "range_cm-1": [361, 693], "kinetic_energy_percent": {"O": 90}}], "zero_point_energy_meV_per_atom": 62.1, "vibrational_free_energy_meV_per_atom": {"50 K": 62, "100 K": 61, "200 K": 52, "298 K": 36, "600 K": -51, "1000 K": -223}, "vibrational_entropy_J_per_K_mol_atoms": {"50 K": 0.9, "100 K": 4.2, "200 K": 12.3, "298 K": 19.5, "600 K": 34.8, "1000 K": 47.0}, "isochoric_heat_capacity_J_per_K_mol_atoms": {"50 K": 2.3, "100 K": 7.8, "200 K": 15.8, "298 K": 19.7, "600 K": 23.4, "1000 K": 24.4}, "isochoric_specific_heat_at_298_K_J_per_g_K": 0.633, "mean_on_site_force_constant_N_per_m": {"Na": 76, "Ni": 189, "Te": 721, "O": 201}, "rms_displacement_along_one_axis_at_298_K_Å": {"Na": 0.115, "Ni": 0.069, "Te": 0.058, "O": 0.077}, "rms_displacement_along_one_axis_at_0_K_Å": {"Na": 0.063, "Ni": 0.039, "Te": 0.029, "O": 0.054}, "rms_displacement_by_axis_at_298_K_Å": {"Na": {"a": 0.106, "b": 0.129, "c": 0.125}, "Ni": {"a": 0.065, "b": 0.074, "c": 0.067}, "Te": {"a": 0.056, "b": 0.061, "c": 0.057}, "O": {"a": 0.076, "b": 0.079, "c": 0.077}}}, "structure": {"cell": {"a": 5.4, "b": 5.638, "c": 9.531, "alpha": 73.18, "beta": 89.73, "gamma": 80.6}, "sites": [["Na", "1a", 0, 0, 0], ["Na", "1f", 0.5, 0, 0.5], ["Na", "2i", 0.0072, 0.9938, 0.6568], ["Na", "2i", 0.2479, 0.4964, 0.9198], ["Na", "2i", 0.4802, 0.9944, 0.8307], ["Ni", "2i", 0.2499, 0.4973, 0.5827], ["Te", "2i", 0.2519, 0.5064, 0.2559], ["O", "2i", 0.0826, 0.287, 0.7678], ["O", "2i", 0.1272, 0.3041, 0.4441], ["O", "2i", 0.152, 0.288, 0.156], ["O", "2i", 0.3546, 0.7255, 0.08], ["O", "2i", 0.3747, 0.699, 0.3786], ["O", "2i", 0.4129, 0.7003, 0.6995]], "relaxed_in": "r²SCAN+U (U = 2.4 eV on Ni)", "starting_structure": "a measured one from the Crystallography Open Database"}, "ground_state": {"method": "r²SCAN+U", "program": "dft", "energy_above_hull_meV_per_atom": 0, "magnetic_order": "ferromagnetic", "kind_of_order_is_decided_in_this_method": false}, "notes_on_the_results": {"notes": ["The zone's boundary is listed only where a wave doubles the cell. The softest mode there has 99% of its kinetic energy on Na. Na moves furthest.", "The forces are those of its calculated ferromagnetic order at 0 K.", "The remaining notes are on the crystal's structure and ground state.", "The magnetic order is undecided, since the lowest states are too close to rank with confidence.", "The gap depends on the order: in r²SCAN+U and on the same k-points, another state, with opposed spins and no net moment, has a gap that is 0.07 eV wider."]}, "run_times": {"this_property": ["r²SCAN+U single point, 342 runs (spin-polarised): from 17 s (24 atoms, 96 k-points) to 3.4 min (48 atoms, 48 k-points) on 16 vCPUs, summing to 8.4 h.", "PBEsol+U single point, 2 runs (24 atoms, spin-polarised): 10 s (40 k-points) and 26 s (168 k-points) on 16 vCPUs (Intel Xeon).", "PBEsol+U relaxation (24 atoms, 40 k-points, spin-polarised, 6 steps): 38 s on 16 vCPUs (Intel Xeon).", "PBEsol+U single point with band energies, 2 runs (24 atoms, 168 k-points, spin-polarised): 32 s (bands at 156 k-points) and 37 s (bands at 22 k-points) on 16 vCPUs.", "PBEsol+U DFPT permittivity and Born charges with their ground state (24 atoms, 75 k-points, further k-points of its own for the field's response, spin-polarised): 3.1 min on 16 vCPUs (Intel Xeon).", "phonopy, phonon spectrum and thermal properties from given force constants (24 atoms): 12 s on 4 vCPUs (AMD EPYC).", "phonopy, phonon density of states from given force constants (24 atoms): 6 s on 4 vCPUs (AMD EPYC).", "phonopy, phonon dispersion from given force constants (24 atoms): 1 s on 4 vCPUs (AMD EPYC).", "Together these used 136 vCPU-hours."]}}